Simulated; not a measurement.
{"defect": "a vacancy of N", "passivant": "2 H", "place": "3.9 Å into the GaN from interface 1, the Ga face, (0001), of GaN under SiO₂", "stack": "SiO₂ on the polar faces of GaN", "series": ["the passivants of one N vacancy (at N101, a vacancy of N) in a stack of SiO₂ on the polar faces of GaN, by the passivant", "2 H at the N vacancy of GaN in a stack of SiO₂ on the polar faces of GaN, by its depth at interface 1, the Ga face, (0001), of GaN under SiO₂"], "model": "The clean cell has 266 atoms and is 11.5 × 11.5 Å in the plane. It repeats 12 Å of GaN and 13 Å of amorphous SiO₂, with no vacuum. In the plane the GaN has r²SCAN's lattice constant (a = 3.184 Å). The film is one small, fully bonded network of about 2.3 g/cm³, which stands in for the glass. Interface 1 has 12 Ga–O bonds to the film. Interface 2 has seven N–Si and four N–Ga bonds to the film, with four Ga atoms in the film beside it. Both faces' bonding was chosen by counting electrons, to fill every bond and to offset the crystal's polarisation. The cell has one threefold Ga atom and three threefold O atoms. The cell is one of 48 networks that were annealed by switching bonds under a model of springs, with six H atoms on chosen sorts of site. The learned potential PET-MAD relaxed the lowest, and r²SCAN chose among eight for a low energy, a clean gap, a small field in the channel and a usual density. The cell was aged until 47 anneals and pushes with PET-MAD proposed nothing that r²SCAN put 0.01 eV lower. r²SCAN then relaxed its atoms and its period. A real interface has many local structures, and this is only one.", "method": "Plane-wave PAW DFT in our DFT code, with waves that fade out about a cutoff of 510 eV and end at 561, the one k-point (¼, ¼, ¼) and 0.01 eV of Gaussian smearing. The meta-GGA r²SCAN and the screened hybrid HSE06 each relaxed all the atoms, at a fixed lattice. The learned potential PET-MAD, which knows no charge, relaxed 86 starts of the bare defect and 64 with the passivant, and proposed their forms. Rough neutral single points, and then the relaxed states' orbitals, suggested which charges could be stable with the Fermi level between about -0.2 and 3.5 eV on HSE06's scale below. No charge past ±4 was tried, nor past ±2 in a cell that differs from the clean one only by an O atom or an added H. This case is an exception, as its search went on to +5. r²SCAN relaxed the likeliest forms, and any that were built by rule, with the charge +3, +2, +1, 0, −1, −2, −3 or −4 when bare and +5, +3, +2, +1, 0, −1 or −2 with the passivant. In each charge that the bare defect or the passivated one held, it also relaxed any new form among the lowest two that another learned potential found from those forms and 32 or more distortions. For the bare and the passivated defect that search had two rounds, whose starts and forms are counted together, repeats included. The second had more and other distortions, and handed up to twice as many forms to r²SCAN. In the end, in the model of the images, one Gaussian and its dipole were replaced, unless that gave a lower energy, by three Gaussian charges of either sign, at the defect's centre and 4 Å above and below it, which add up to its own and are fitted to the far atoms' potential. The forms were then ranked again. HSE06 relaxed the lowest of them, and further starts. Each charge's lowest state was then solved again with a free spin and a search for lower electronic states. A charge counts only if it stays at the defect, and its periodic images are removed by this study's own solution of Komsa and Pasquarello's model for layered dielectrics. The single points are only of the charges that HSE06 holds. So small a cell can't show a shallow level. A layer's band edges are calculated apart, in the same functional on a k-mesh, and lined up by the potential at its inner atoms. They are the bulk material's, and lack a thin layer's confinement, though a monolayer's are those of the lone sheet. A crystal's have r²SCAN's shift from spin–orbit coupling, which nothing else has, and a glass's lie in the tails of its bands. No energy has vibrations or temperature.", "known_errors": "Against 10 measured activation energies of H₂'s reaction with dangling bonds and of the H's loss, with zero-point terms, HSE06 was 0.35 eV off on average (16% of their size). That missed our marks, but beat predicting no change between like cases. The others' mean misses were: HISS 0.36 eV (17%), r²SCAN 0.39 eV (18%). At the Si and Ge of a channel, its barriers counted from H₂ in the gas were on average 0.33 eV too low (21%), and its energies to free an H atom 0.48 eV too high (18%). Some of the measured barriers count from H₂ dissolved in the oxide, which could move that first error by 0.1 eV (6%) either way. Those are all in Si, SiGe, SiC or SiO₂, and no other material's, passivant's or step's energy was checked. r²SCAN's anharmonic X–H stretches were on average 2.6% from 12 measured ones, some of them on free surfaces. That failed our check, as it did no better between like cases than predicting no change. Against 10 measured levels of dangling bonds at Si and SiC under SiO₂, HSE06 was 0.58 eV off on average (28% of the gap). That failed our check, as it did no better between like cases than predicting no change. On Si its +1/0 levels were on average 0.31 eV too low (28%), and its 0/−1 levels 0.13 eV too high (12%). On SiC those of a C adatom over a second-layer C, which may not be the measured centre, were 2.01 eV too high (62%). On the hollow site, which was tried afterwards, its +1/0 level was 0.43 eV too low (13%), and its 0/−1 level 0.92 eV too high (28%). Against 46 measured levels of main-group defects in bulk crystals, placed in the middle of such stacks' channels, HSE06 gave a value for 43, and was 0.13 eV off on average (7% of the gap). That missed our marks, but beat predicting no change between like cases. Against 24 measured levels of transition metals placed likewise, HSE06 was 0.18 eV off on average (13% of the gap). That passed our check. Against 9 measured levels in insulators, which are less surely assigned, HSE06 gave a value for 7, and was 0.54 eV off on average (8% of the insulator's calculated gap), mostly too low. That missed our marks, but beat predicting no change between like cases. Against 36 measured valence offsets at insulators, HSE06 was 0.73 eV off on average (36% of their size), mostly too low. That missed our marks, but beat predicting no change between like cases. HSE06's isotropic hyperfine couplings were a median of 22% from 9 measured ones. That missed our marks, but beat predicting no change between like cases. This stack's HSE06 barrier for holes from GaN into amorphous SiO₂, at its (0001) face, is 1.16 eV (53%) under the median of 4 laboratories' measurements, which span 1.4 eV. This stack's HSE06 barrier for holes from GaN into amorphous SiO₂, at its (000-1) face, is 1.60 eV (60%) under the median of 2 laboratories' measurements, which span 1.1 eV. This stack's HSE06 barrier for electrons from GaN into amorphous SiO₂, at its (0001) face, is 0.31 eV (11%) over one laboratory's measurement. This stack's HSE06 barrier for electrons from GaN into amorphous SiO₂, at its (000-1) face, is 1.10 eV (52%) over one laboratory's measurement. A 4×4 k-mesh moved r²SCAN's formation energies of seven defects by up to 0.03 eV (about 1%) in a stack on Si that is 12 Å wide, and a Si vacancy's by 0.18 eV (about 5%) in one of 11 Å. The search for forms had one round unless the method says two, and it can miss a lower one, above all in a glass. After one round, a harder search put some charge over 0.1 eV lower in r²SCAN in 18 of 70 random defects, by 0.55 eV on average (19% of those formation energies) and up to 1.3. After two, a third round did so in 8 of 50 others, by 0.47 eV on average (23% of those formation energies) and up to 1.0. A state with fewer than two unpaired electrons had our DFT code's light search for lower electronic states, and its standard one lowered none of 180 such states. In 139 defects, VASP's r²SCAN levels on the same structures differed by 0.02 eV on average (0.8% of the first layer's HSE06 gap). In 73 cases drawn at random, a wider search from another seed found a passivated form over 0.1 eV lower in r²SCAN for 21, by up to 3.44 eV (74% of its binding energy). In 69 cases, VASP's r²SCAN binding energy on the same structures differed by 0.03 eV on average (0.5%).", "notes": ["The lone interstitial: In HSE06's charge +1 it brings the new bonds N8–Ga53 and N68–H267. In HSE06's charge −1 it brings the new bonds Ga48–H267, Ga55–H267 and Ga58–H267.", "With the passivant: In charge +2 the atoms ended in different forms in HSE06 and r²SCAN, so part of their difference is one of structure.", "With the passivant: In charge +3 it lies 2.8 Å into the GaN from interface 1, the Ga face, (0001), of GaN under SiO₂.", "With the passivant: At a level outside the gap of GaN, one of the two charges would in time give its carrier to those bands. It stays at the defect here, since this thin cell's gap is wider or its own atoms hold it."], "conventions": "Edges, levels and orbitals count from each functional's own valence edge of GaN, where that layer comes nearest to the bare defect, though a lone interstitial inside that layer counts from the edge at its own place. A built-in field makes that edge vary with depth, which moves any energy that changes the charge. A binding energy is what it takes to remove the passivant, and a reaction energy is negative where passivation gives energy off. An energy at an edge or at mid-gap has the Fermi level there in GaN, and each defect in its lowest held charge. Atoms keep their numbers in the clean stack, added ones follow those, and z runs across the layers. Each near atom is at its periodic image nearest the defect, so a bond may cross the cell's edge. An IAO charge is an atom's charge in our DFT code's intrinsic atomic orbitals.", "band_edges_eV": {"HSE06": {"GaN": {"valence": 0.0, "conduction": 3.21}, "amorphous SiO₂": {"valence": -1.02, "conduction": 6.45}}, "HISS": {"GaN": {"valence": 0.0, "conduction": 4.06}, "amorphous SiO₂": {"valence": -1.32, "conduction": 7.22}}, "TASK": {"GaN": {"valence": 0.0, "conduction": 3.11}, "amorphous SiO₂": {"valence": -0.9, "conduction": 7.6}}, "r²SCAN": {"GaN": {"valence": 0.0, "conduction": 2.36}, "amorphous SiO₂": {"valence": -0.76, "conduction": 5.61}}, "G₀W₀ from HSE06, in the bulk crystal, on HSE06's scale, with no like correction to the defect's levels": {"known_error": "G₀W₀'s edges aren't shown to be better than the hybrids'. It has no vertex terms or vibrations, its gap of Si is 1.41 eV, or 26% over the 1.12 measured at room temperature, and a start from r²SCAN made seven crystals' gaps 6 to 15% narrower.", "GaN": {"valence": -0.8, "conduction": 3.11}}}, "binding_energy_eV": {"against 2 free H atoms": {"with both in charge +3": {"HSE06": 5.14, "HISS": 5.3, "r²SCAN": 5.3}, "with both in charge +2": {"HSE06": 3.85, "HISS": 3.93, "r²SCAN": 4.09}, "with both in charge +1": {"HSE06": 4.43, "HISS": 4.62, "r²SCAN": 4.68}, "with both in charge 0": {"HSE06": 3.98, "HISS": 4.13, "r²SCAN": 4.24}, "with both in charge −1": {"HSE06": 3.93, "HISS": 4.11, "r²SCAN": 4.14}, "at the valence edge": {"HSE06": 5.14, "HISS": 5.3, "r²SCAN": 4.97}, "at mid-gap": {"HSE06": 4.43, "HISS": 4.62, "r²SCAN": 4.68}, "at the conduction edge": {"HSE06": 3.93, "HISS": 4.11, "r²SCAN": 4.52}}, "against 2 separate atoms of interstitial H, as found at one place 4.8 Å into the GaN": {"at the valence edge, where HSE06 gives that the charge +1": {"HSE06": -0.77, "r²SCAN": 0.1}, "at mid-gap, where HSE06 gives that the charge +1": {"HSE06": 1.73, "r²SCAN": 2.18}, "at the conduction edge, where HSE06 gives that the charge −1": {"HSE06": 2.93, "r²SCAN": 3.82}}}, "reaction_energy_at_mid-gap_eV": {"exchanging atoms with H₂ molecules": {"HSE06": 0.1, "HISS": -0.09, "r²SCAN": -0.02}}, "effect on the gap of GaN": {"bare, it has a deep level in the gap; with the passivant, it has a deep level in the gap": ["HSE06", "HISS", "TASK", "r²SCAN"]}, "lowest_held_charges_as_the_Fermi_level_rises_through_that_gap": {"bare": {"HSE06": ["+3", "+1", "0", "−1"], "HISS": ["+3", "+1", "0", "−1"], "TASK": ["+1", "0", "−1"], "r²SCAN": ["+1", "0"]}, "passivated": {"HSE06": ["+3", "+1", "−1"], "HISS": ["+3", "+1", "−1"], "TASK": ["+3", "+1", "−1"], "r²SCAN": ["+3", "+1"]}}, "charge_transition_levels_eV": {"bare": {"+3/+2, which are never the lowest together in HSE06": {"HSE06": 0.39, "HISS": 0.8, "TASK": -0.03, "r²SCAN": -0.19}, "+3/+1": {"HSE06": 0.38, "HISS": 0.79, "TASK": -0.08, "r²SCAN": -0.17}, "+2/+1, which are never the lowest together in HSE06": {"HSE06": 0.37, "HISS": 0.78, "TASK": -0.13, "r²SCAN": -0.14}, "+1/0": {"HSE06": 2.86, "HISS": 3.38, "TASK": 2.39, "r²SCAN": 2.2}, "0/−1": {"HSE06": 3.02, "HISS": 3.47, "TASK": 2.41, "r²SCAN": 2.45}}, "passivated": {"+3/+2, which are never the lowest together in HSE06": {"HSE06": 1.68, "HISS": 2.16, "TASK": 1.27, "r²SCAN": 1.03}, "+3/+1": {"HSE06": 0.73, "HISS": 1.13, "TASK": 0.15, "r²SCAN": 0.14}, "+2/+1, which are never the lowest together in HSE06": {"HSE06": -0.21, "HISS": 0.09, "TASK": -0.96, "r²SCAN": -0.74}, "+1/0, which are never the lowest together in HSE06": {"HSE06": 3.31, "HISS": 3.87, "TASK": 3.0, "r²SCAN": 2.65}, "+1/−1": {"HSE06": 3.2, "HISS": 3.68, "TASK": 2.71, "r²SCAN": 2.6}, "0/−1, which are never the lowest together in HSE06": {"HSE06": 3.08, "HISS": 3.49, "TASK": 2.43, "r²SCAN": 2.54}}}, "agreement_of_the_functionals": {"spread_of_the_binding_energy_at_mid-gap": "0.25 eV, or 6% of HSE06's binding energy", "all_give_the_reaction_with_the_elements_one_sign": false}, "bare_at_mid-gap_in_HSE06": [{"charge": "+1", "net_spin_moment_mu_B": 0, "atoms": [{"atom": "Ga115", "bonds_angstrom": {"N130": 1.928, "N100": 1.934, "N103": 1.94}, "bond_angles_degrees": [108.3, 109.1, 109.9], "iao_charge": 0.66, "iao_charge_in_the_clean_stack": 0.85}, {"atom": "Ga118", "bonds_angstrom": {"N102": 1.934, "N104": 1.943, "N133": 1.96}, "bond_angles_degrees": [108.3, 109.8, 112.1], "iao_charge": 0.67, "iao_charge_in_the_clean_stack": 0.85}, {"atom": "Ga86", "bonds_angstrom": {"N70": 1.913, "N68": 1.914, "N73": 1.919}, "bond_angles_degrees": [110.9, 111.0, 111.2], "iao_charge": 0.72, "iao_charge_in_the_clean_stack": 0.85}, {"atom": "Ga113", "bonds_angstrom": {"N98": 1.91, "N95": 1.916, "N128": 1.955}, "bond_angles_degrees": [110.9, 114.8, 115.3], "iao_charge": 0.76, "iao_charge_in_the_clean_stack": 0.85}], "distances_across_the_defect_angstrom": {"Ga115–Ga118": 3.13, "Ga115–Ga86": 3.14, "Ga118–Ga86": 3.23, "Ga115–Ga113": 3.29, "Ga118–Ga113": 3.33, "Ga86–Ga113": 3.45}, "largest_move_of_a_host_atom_angstrom": {"within 5 Å": 0.15, "beyond": 0.04}, "localised_orbitals": [{"eV": -0.19, "spin": "both", "filling": 1.0, "share_on_the_near_atoms": 0.76, "largest_shares": {"Ga115": 0.12, "Ga118": 0.12, "Ga86": 0.1, "Ga113": 0.08}}, {"eV": 3.27, "spin": "both", "filling": 0.0, "share_on_the_near_atoms": 0.68, "largest_shares": {"Ga113": 0.2, "Ga86": 0.14, "N128": 0.06, "Ga118": 0.04}}, {"eV": 3.46, "spin": "both", "filling": 0.0, "share_on_the_near_atoms": 0.46, "largest_shares": {"Ga118": 0.12, "Ga86": 0.07, "Ga115": 0.04, "Ga113": 0.04}}, {"eV": 3.81, "spin": "both", "filling": 0.0, "share_on_the_near_atoms": 0.61, "largest_shares": {"Ga115": 0.19, "Ga86": 0.09, "Ga118": 0.06, "Ga113": 0.04}}], "included_correction_for_periodic_images_eV": 0.12}], "passivated_in_HSE06": [{"charge": "+3", "net_spin_moment_mu_B": 0, "atoms": [{"atom": "H267", "bonds_angstrom": {"N130": 1.003}, "iao_charge": 0.26}, {"atom": "H268", "bonds_angstrom": {"Ga115": 1.877}, "iao_charge": -0.17}, {"atom": "Ga115", "bonds_angstrom": {"H268": 1.877, "N100": 1.889, "N103": 1.891, "N130": 1.92}, "bond_angles_degrees": [101.6, 107.8, 108.4, 109.9, 113.9, 114.4], "iao_charge": 0.81, "iao_charge_in_the_clean_stack": 0.85}, {"atom": "Ga118", "bonds_angstrom": {"N102": 1.898, "N104": 1.905, "N133": 1.957}, "bond_angles_degrees": [111.2, 112.3, 117.2], "iao_charge": 0.81, "iao_charge_in_the_clean_stack": 0.85}, {"atom": "Ga86", "bonds_angstrom": {"N70": 1.863, "N68": 1.863, "N73": 1.866}, "bond_angles_degrees": [118.3, 118.7, 118.9], "iao_charge": 0.89, "iao_charge_in_the_clean_stack": 0.85}, {"atom": "Ga113", "bonds_angstrom": {"N98": 1.878, "N95": 1.884, "N128": 1.935}, "bond_angles_degrees": [113.6, 117.9, 120.7], "iao_charge": 0.89, "iao_charge_in_the_clean_stack": 0.85}, {"atom": "N130", "bonds_angstrom": {"H267": 1.003, "Ga115": 1.92, "Ga148": 1.953, "Ga145": 1.958}, "bond_angles_degrees": [98.2, 100.6, 108.0, 111.4, 116.5, 121.7], "iao_charge": -0.81, "iao_charge_in_the_clean_stack": -0.88}, {"atom": "Ga146", "bonds_angstrom": {"O247": 1.748, "N128": 1.873, "N133": 1.892}, "bond_angles_degrees": [113.9, 120.2, 123.9], "iao_charge": 1.02, "iao_charge_in_the_clean_stack": 0.94}], "distances_across_the_defect_angstrom": {"Ga115–Ga118": 3.41, "Ga115–Ga86": 3.59, "Ga118–Ga113": 3.61, "Ga115–Ga113": 3.63, "Ga118–Ga86": 3.72, "Ga86–Ga113": 3.96}, "new_bonds_angstrom": {"Ga115–H268": 1.88, "N130–H267": 1.0}, "broken_bonds_angstrom": {"N130–Ga146": 2.96}, "largest_move_of_a_host_atom_angstrom": {"within 5 Å": 0.78, "beyond": 0.11}, "localised_orbitals": [{"eV": 2.52, "spin": "both", "filling": 0.0, "share_on_the_near_atoms": 0.53, "largest_shares": {"H268": 0.1, "Ga118": 0.07, "Ga113": 0.05, "Ga115": 0.05}}, {"eV": 2.66, "spin": "both", "filling": 0.0, "share_on_the_near_atoms": 0.64, "largest_shares": {"H268": 0.15, "Ga113": 0.11, "Ga115": 0.07, "Ga118": 0.07}}, {"eV": 2.98, "spin": "both", "filling": 0.0, "share_on_the_near_atoms": 0.58, "largest_shares": {"H268": 0.12, "Ga113": 0.07, "Ga118": 0.05, "Ga115": 0.05}}], "included_correction_for_periodic_images_eV": 1.16}, {"charge": "+2", "net_spin_moment_mu_B": 1, "atoms": [{"atom": "H267", "bonds_angstrom": {"N130": 1.007}, "iao_charge": 0.25}, {"atom": "H268", "bonds_angstrom": {"Ga115": 1.755, "Ga86": 1.827}, "bond_angles_degrees": [129.0], "iao_charge": -0.14}, {"atom": "Ga115", "bonds_angstrom": {"H268": 1.755, "N100": 1.877, "N103": 1.881, "N130": 1.942}, "bond_angles_degrees": [102.6, 104.6, 106.5, 107.7, 115.6, 120.2], "iao_charge": 0.8, "iao_charge_in_the_clean_stack": 0.85}, {"atom": "Ga118", "bonds_angstrom": {"N102": 1.913, "N104": 1.964, "N133": 1.992}, "bond_angles_degrees": [106.9, 113.8, 114.7], "iao_charge": 0.7, "iao_charge_in_the_clean_stack": 0.85}, {"atom": "Ga86", "bonds_angstrom": {"H268": 1.827, "N70": 1.895, "N68": 1.899, "N73": 1.904}, "bond_angles_degrees": [93.7, 108.8, 109.7, 110.9, 116.0, 116.1], "iao_charge": 0.8, "iao_charge_in_the_clean_stack": 0.85}, {"atom": "Ga113", "bonds_angstrom": {"N98": 1.916, "N95": 1.955, "N128": 2.002}, "bond_angles_degrees": [107.6, 114.6, 116.3], "iao_charge": 0.7, "iao_charge_in_the_clean_stack": 0.85}, {"atom": "N130", "bonds_angstrom": {"H267": 1.007, "Ga115": 1.942, "Ga148": 1.961, "Ga145": 1.974}, "bond_angles_degrees": [100.2, 107.4, 109.6, 109.9, 112.7, 115.8], "iao_charge": -0.79, "iao_charge_in_the_clean_stack": -0.88}, {"atom": "Ga146", "bonds_angstrom": {"O247": 1.744, "N128": 1.875, "N133": 1.908}, "bond_angles_degrees": [115.5, 121.1, 122.0], "iao_charge": 1.02, "iao_charge_in_the_clean_stack": 0.94}], "distances_across_the_defect_angstrom": {"Ga118–Ga113": 3.23, "Ga115–Ga86": 3.23, "Ga115–Ga118": 3.47, "Ga115–Ga113": 3.55, "Ga118–Ga86": 3.55, "Ga86–Ga113": 3.67}, "new_bonds_angstrom": {"Ga86–H268": 1.83, "Ga115–H268": 1.76, "N130–H267": 1.01}, "broken_bonds_angstrom": {"N130–Ga146": 2.95}, "largest_move_of_a_host_atom_angstrom": {"within 5 Å": 0.8, "beyond": 0.11}, "hirshfeld_spins": {"Ga113": 0.23, "Ga118": 0.2, "N133": 0.06, "N128": 0.06}, "hyperfine_couplings_MHz": [{"atom": "Ga113", "isotope": "Ga-69", "isotropic": 803.7, "principal_values": [746.9, 749.6, 914.6]}, {"atom": "Ga118", "isotope": "Ga-69", "isotropic": 737.4, "principal_values": [687.0, 690.8, 834.6]}, {"atom": "H268", "isotope": "H-1", "isotropic": 87.7, "principal_values": [80.1, 82.1, 100.8]}, {"atom": "Ga86", "isotope": "Ga-69", "isotropic": 79.1, "principal_values": [68.0, 68.4, 100.8]}], "localised_orbitals": [{"eV": 0.71, "spin": "up", "filling": 1.0, "share_on_the_near_atoms": 0.75, "largest_shares": {"Ga113": 0.19, "Ga118": 0.17, "H268": 0.13, "N133": 0.06}}, {"eV": 2.18, "spin": "down", "filling": 0.0, "share_on_the_near_atoms": 0.72, "largest_shares": {"Ga113": 0.17, "Ga118": 0.17, "H268": 0.12, "N133": 0.06}}, {"eV": 2.95, "spin": "up", "filling": 0.0, "share_on_the_near_atoms": 0.44, "largest_shares": {"Ga118": 0.1, "Ga113": 0.09, "H268": 0.06, "N104": 0.03}}, {"eV": 3.27, "spin": "up", "filling": 0.0, "share_on_the_near_atoms": 0.7, "largest_shares": {"H268": 0.15, "Ga115": 0.11, "Ga86": 0.08, "Ga118": 0.04}}], "included_correction_for_periodic_images_eV": 0.52}, {"charge": "+1", "net_spin_moment_mu_B": 0, "atoms": [{"atom": "H267", "bonds_angstrom": {"Ga113": 1.715, "Ga118": 1.759}, "bond_angles_degrees": [157.6], "iao_charge": -0.18}, {"atom": "H268", "bonds_angstrom": {"Ga86": 1.698, "Ga115": 1.743}, "bond_angles_degrees": [143.5], "iao_charge": -0.17}, {"atom": "Ga115", "bonds_angstrom": {"H268": 1.743, "N100": 1.899, "N103": 1.905, "N130": 1.919}, "bond_angles_degrees": [96.2, 99.8, 111.4, 112.6, 115.5, 120.3], "iao_charge": 0.8, "iao_charge_in_the_clean_stack": 0.85}, {"atom": "Ga118", "bonds_angstrom": {"H267": 1.759, "N102": 1.907, "N133": 1.935, "N104": 1.944}, "bond_angles_degrees": [89.0, 96.2, 109.1, 114.7, 118.3, 128.2], "iao_charge": 0.81, "iao_charge_in_the_clean_stack": 0.85}, {"atom": "Ga86", "bonds_angstrom": {"H268": 1.698, "N70": 1.903, "N68": 1.912, "N73": 1.917}, "bond_angles_degrees": [90.7, 109.7, 111.2, 113.5, 115.3, 115.4], "iao_charge": 0.79, "iao_charge_in_the_clean_stack": 0.85}, {"atom": "Ga113", "bonds_angstrom": {"H267": 1.715, "N98": 1.914, "N95": 1.94, "N128": 1.956}, "bond_angles_degrees": [92.6, 94.8, 109.3, 115.4, 119.9, 123.2], "iao_charge": 0.8, "iao_charge_in_the_clean_stack": 0.85}], "distances_across_the_defect_angstrom": {"Ga115–Ga86": 3.27, "Ga118–Ga113": 3.41, "Ga115–Ga118": 3.49, "Ga115–Ga113": 3.56, "Ga118–Ga86": 3.59, "Ga86–Ga113": 3.71}, "new_bonds_angstrom": {"Ga86–H268": 1.7, "Ga113–H267": 1.72, "Ga115–H268": 1.74, "Ga118–H267": 1.76}, "largest_move_of_a_host_atom_angstrom": {"within 5 Å": 0.27, "beyond": 0.09}, "localised_orbitals": [{"eV": 3.83, "spin": "both", "filling": 0.0, "share_on_the_near_atoms": 0.6, "largest_shares": {"H268": 0.11, "Ga115": 0.11, "Ga86": 0.08, "H267": 0.05}}, {"eV": 3.92, "spin": "both", "filling": 0.0, "share_on_the_near_atoms": 0.52, "largest_shares": {"Ga118": 0.09, "H267": 0.08, "Ga113": 0.07, "Ga144": 0.05}}], "included_correction_for_periodic_images_eV": 0.12, "near_atoms_angstrom": {"H268": [0.56, -0.33, -0.63], "H267": [-0.51, 0.51, 0.67], "Ga115": [1.49, -1.36, 0.42], "Ga113": [-1.93, -0.45, 0.78], "Ga118": [0.47, 1.97, 0.71], "Ga86": [0.16, -0.04, -2.25], "N130": [1.31, -1.22, 2.33], "N95": [-2.11, -2.17, -0.1], "Ga146": [-0.01, 0.0, 3.14], "N104": [2.19, 2.28, -0.12], "N98": [-3.06, 0.82, -0.09], "N68": [-1.65, -0.47, -2.69], "N100": [0.94, -3.06, -0.2], "N102": [-0.83, 3.11, -0.09], "N133": [0.51, 1.85, 2.64], "N103": [3.2, -0.77, -0.19], "N73": [0.52, 1.78, -2.73], "N128": [-1.85, -0.52, 2.73], "N70": [1.46, -1.3, -2.82], "Ga116": [-2.56, 2.57, 0.59], "Ga85": [0.97, -3.06, -2.14], "Ga88": [3.2, -0.76, -2.15]}}, {"charge": "0", "net_spin_moment_mu_B": 1, "atoms": [{"atom": "H267", "bonds_angstrom": {"Ga113": 1.696, "Ga118": 1.725}, "bond_angles_degrees": [157.8], "iao_charge": -0.14}, {"atom": "H268", "bonds_angstrom": {"Ga86": 1.666, "Ga115": 1.714}, "bond_angles_degrees": [144.0], "iao_charge": -0.15}, {"atom": "Ga115", "bonds_angstrom": {"H268": 1.714, "N100": 1.912, "N130": 1.922, "N103": 1.933}, "bond_angles_degrees": [96.2, 100.7, 110.2, 112.3, 113.2, 123.2], "iao_charge": 0.78, "iao_charge_in_the_clean_stack": 0.85}, {"atom": "Ga118", "bonds_angstrom": {"H267": 1.725, "N102": 1.945, "N104": 1.976, "N133": 2.008}, "bond_angles_degrees": [87.1, 100.3, 108.7, 112.6, 112.7, 133.7], "iao_charge": 0.63, "iao_charge_in_the_clean_stack": 0.85}, {"atom": "Ga86", "bonds_angstrom": {"H268": 1.666, "N70": 1.92, "N73": 1.929, "N68": 1.929}, "bond_angles_degrees": [91.6, 107.4, 109.5, 112.8, 114.0, 120.5], "iao_charge": 0.76, "iao_charge_in_the_clean_stack": 0.85}, {"atom": "Ga113", "bonds_angstrom": {"H267": 1.696, "N98": 1.961, "N95": 1.962, "N128": 2.004}, "bond_angles_degrees": [93.4, 95.8, 106.7, 114.9, 116.1, 128.6], "iao_charge": 0.67, "iao_charge_in_the_clean_stack": 0.85}], "distances_across_the_defect_angstrom": {"Ga115–Ga86": 3.21, "Ga118–Ga113": 3.36, "Ga115–Ga113": 3.36, "Ga115–Ga118": 3.38, "Ga118–Ga86": 3.43, "Ga86–Ga113": 3.61}, "new_bonds_angstrom": {"Ga86–H268": 1.67, "Ga113–H267": 1.7, "Ga115–H268": 1.71, "Ga118–H267": 1.72}, "largest_move_of_a_host_atom_angstrom": {"within 5 Å": 0.2, "beyond": 0.12}, "hirshfeld_spins": {"Ga118": 0.2, "Ga113": 0.15, "Ga115": 0.06, "N104": 0.05}, "hyperfine_couplings_MHz": [{"atom": "Ga118", "isotope": "Ga-69", "isotropic": 1621.3, "principal_values": [1568.6, 1571.7, 1723.6]}, {"atom": "Ga113", "isotope": "Ga-69", "isotropic": 1199.2, "principal_values": [1157.4, 1159.2, 1281.1]}, {"atom": "Ga115", "isotope": "Ga-69", "isotropic": 94.6, "principal_values": [84.6, 87.8, 111.4]}, {"atom": "Ga86", "isotope": "Ga-69", "isotropic": 91.1, "principal_values": [84.1, 84.8, 104.3]}], "localised_orbitals": [{"eV": 2.99, "spin": "up", "filling": 1.0, "share_on_the_near_atoms": 0.73, "largest_shares": {"Ga118": 0.15, "H267": 0.12, "Ga113": 0.11, "H268": 0.09}}, {"eV": 4.17, "spin": "up", "filling": 0.0, "share_on_the_near_atoms": 0.54, "largest_shares": {"Ga115": 0.09, "H268": 0.08, "Ga86": 0.06, "H267": 0.06}}, {"eV": 4.22, "spin": "down", "filling": 0.0, "share_on_the_near_atoms": 0.54, "largest_shares": {"H268": 0.09, "Ga115": 0.09, "Ga86": 0.08, "H267": 0.05}}, {"eV": 4.41, "spin": "down", "filling": 0.0, "share_on_the_near_atoms": 0.5, "largest_shares": {"Ga118": 0.1, "Ga113": 0.08, "H267": 0.08, "H268": 0.05}}], "included_correction_for_periodic_images_eV": 0.0}, {"charge": "−1", "net_spin_moment_mu_B": 0, "atoms": [{"atom": "H267", "bonds_angstrom": {"Ga115": 1.641, "Ga113": 1.73}, "bond_angles_degrees": [160.8], "iao_charge": -0.16}, {"atom": "H268", "bonds_angstrom": {"Ga113": 1.669, "Ga118": 1.682}, "bond_angles_degrees": [151.0], "iao_charge": -0.17}, {"atom": "Ga115", "bonds_angstrom": {"H267": 1.641, "N130": 1.933, "N100": 1.939, "N103": 1.965}, "bond_angles_degrees": [87.7, 94.6, 108.7, 110.0, 111.4, 141.9], "iao_charge": 0.71, "iao_charge_in_the_clean_stack": 0.85}, {"atom": "Ga118", "bonds_angstrom": {"H268": 1.682, "N102": 1.968, "N104": 2.012, "N133": 2.219, "Ga86": 2.731}, "iao_charge": 0.56, "iao_charge_in_the_clean_stack": 0.85}, {"atom": "Ga86", "bonds_angstrom": {"N73": 1.995, "N70": 2.001, "N68": 2.029, "Ga118": 2.731}, "bond_angles_degrees": [82.3, 100.5, 104.1, 107.5, 123.0, 132.1], "iao_charge": 0.51, "iao_charge_in_the_clean_stack": 0.85}, {"atom": "Ga113", "bonds_angstrom": {"H268": 1.669, "H267": 1.73, "N95": 1.985, "N98": 1.989, "N128": 2.013}, "iao_charge": 0.73, "iao_charge_in_the_clean_stack": 0.85}, {"atom": "Ga136", "bonds_angstrom": {"N129": 1.873, "N122": 1.897, "N121": 1.906}, "bond_angles_degrees": [112.9, 116.4, 119.6], "iao_charge": 0.97, "iao_charge_in_the_clean_stack": 0.96}, {"atom": "O153", "bonds_angstrom": {"Si185": 1.632, "Ga150": 1.854}, "bond_angles_degrees": [115.2], "iao_charge": -0.86, "iao_charge_in_the_clean_stack": -0.81}], "distances_across_the_defect_angstrom": {"Ga118–Ga86": 2.73, "Ga115–Ga86": 3.05, "Ga115–Ga118": 3.18, "Ga118–Ga113": 3.24, "Ga115–Ga113": 3.32, "Ga86–Ga113": 3.46}, "new_bonds_angstrom": {"Ga86–Ga118": 2.73, "Ga113–H267": 1.73, "Ga113–H268": 1.67, "Ga115–H267": 1.64, "Ga118–H268": 1.68}, "broken_bonds_angstrom": {"Ga136–O153": 2.82, "Ga149–O152": 3.2}, "largest_move_of_a_host_atom_angstrom": {"within 5 Å": 0.3, "beyond": 0.87}, "localised_orbitals": [{"eV": 0.76, "spin": "both", "filling": 1.0, "share_on_the_near_atoms": 0.78, "largest_shares": {"H268": 0.17, "H267": 0.13, "N133": 0.08, "N98": 0.07}}, {"eV": 1.83, "spin": "both", "filling": 1.0, "share_on_the_near_atoms": 0.79, "largest_shares": {"Ga86": 0.22, "Ga118": 0.14, "H267": 0.08, "N73": 0.07}}, {"eV": 4.62, "spin": "both", "filling": 0.0, "share_on_the_near_atoms": 0.36, "largest_shares": {"Ga136": 0.05, "Ga115": 0.05, "Ga118": 0.05, "Ga86": 0.04}}], "included_correction_for_periodic_images_eV": 0.16}], "hydrogen's_vibrations_in_r²SCAN": {"charge": "+1", "harmonic_modes_of_its_H_with_all_other_atoms_held_per_cm": [604, 798, 820, 1230, 1517, 1564], "their_zero_point_energy_eV": {"H": 0.405, "D": 0.287}}, "higher_forms_with_the_passivant": {"charge +3": {"HSE06": [{"eV_higher": 0.07, "net_spin_moment_mu_B": 0, "new_bonds_angstrom": {"N73–H268": 1.01, "Ga86–H267": 1.83}, "broken_bonds_angstrom": {"Ga58–N73": 2.96}}], "r²SCAN": [{"eV_higher": 0.07, "net_spin_moment_mu_B": 0, "new_bonds_angstrom": {"N73–H268": 1.02, "Ga86–H267": 1.82}, "broken_bonds_angstrom": {"Ga58–N73": 2.95}}, {"eV_higher": 0.21, "net_spin_moment_mu_B": 0, "new_bonds_angstrom": {"Ga115–H268": 1.75, "N130–H267": 1.03}}, {"eV_higher": 0.87, "net_spin_moment_mu_B": 0, "new_bonds_angstrom": {"N98–H268": 1.01, "N130–H267": 1.01}, "broken_bonds_angstrom": {"Ga83–N98": 3.01, "N130–Ga146": 2.98}}, {"eV_higher": 1.05, "net_spin_moment_mu_B": 0, "new_bonds_angstrom": {"N100–H268": 1.02, "N102–H267": 1.01, "Ga114–H268": 1.94, "Ga115–Ga118": 2.73}, "broken_bonds_angstrom": {"Ga87–N102": 2.99, "N100–Ga114": 2.71}}, {"eV_higher": 1.35, "net_spin_moment_mu_B": 0, "new_bonds_angstrom": {"N68–H268": 1.03, "N100–H267": 1.02, "Ga115–Ga118": 2.73}, "broken_bonds_angstrom": {"Ga53–N68": 2.65, "N100–Ga114": 2.71}}, {"eV_higher": 1.46, "net_spin_moment_mu_B": 0, "new_bonds_angstrom": {"N98–H267": 1.01, "N102–H268": 1.03}, "broken_bonds_angstrom": {"Ga83–N98": 3.03}}]}, "charge +2": {"r²SCAN": [{"eV_higher": 0.03, "net_spin_moment_mu_B": 1, "new_bonds_angstrom": {"Ga86–H268": 1.81, "Ga115–H268": 1.75, "N130–H267": 1.01}, "broken_bonds_angstrom": {"N130–Ga146": 2.96}}, {"eV_higher": 0.42, "net_spin_moment_mu_B": 1, "new_bonds_angstrom": {"N73–H268": 1.01, "Ga86–H268": 1.92, "Ga113–H267": 1.87, "Ga118–H267": 1.78}, "broken_bonds_angstrom": {"N73–Ga86": 2.83}}, {"eV_higher": 0.72, "net_spin_moment_mu_B": 1, "new_bonds_angstrom": {"Ga86–Ga115": 2.55, "N95–H268": 1.02, "Ga113–Ga118": 2.66, "N130–H267": 1.02}, "broken_bonds_angstrom": {"N95–Ga113": 2.94, "Ga115–N130": 3.01}}, {"eV_higher": 0.9, "net_spin_moment_mu_B": 1, "new_bonds_angstrom": {"N68–H267": 1.01, "Ga86–Ga115": 2.81, "Ga86–Ga118": 2.77, "Ga86–H267": 1.94, "N104–H268": 1.01, "Ga113–Ga118": 2.6}, "broken_bonds_angstrom": {"N68–Ga86": 2.89, "N104–Ga118": 3.01}}, {"eV_higher": 1.01, "net_spin_moment_mu_B": 1, "new_bonds_angstrom": {"N102–H268": 1.03, "N104–H267": 1.02, "Ga113–Ga118": 2.49, "Ga115–Ga118": 2.68}, "broken_bonds_angstrom": {"N102–Ga118": 2.73, "N104–Ga118": 3.02}}, {"eV_higher": 1.2, "net_spin_moment_mu_B": 1, "new_bonds_angstrom": {"N68–H268": 1.01, "Ga86–Ga115": 2.69, "Ga86–H268": 1.93, "N95–H267": 1.02, "Ga113–Ga118": 2.77}, "broken_bonds_angstrom": {"N68–Ga86": 2.86, "N95–Ga113": 2.92}}]}, "charge +1": {"r²SCAN": [{"eV_higher": 0.11, "net_spin_moment_mu_B": 0, "new_bonds_angstrom": {"Ga86–H268": 1.71, "Ga113–H267": 1.68, "Ga115–H267": 1.77, "Ga118–H268": 1.75}}, {"eV_higher": 0.39, "net_spin_moment_mu_B": 0, "new_bonds_angstrom": {"Ga86–H267": 1.72, "Ga113–H267": 1.78, "Ga115–H268": 1.73, "Ga118–H268": 1.67}}, {"eV_higher": 1.49, "net_spin_moment_mu_B": 0, "new_bonds_angstrom": {"N73–H268": 1.02, "Ga86–Ga115": 2.5, "Ga113–H267": 1.72, "Ga118–H267": 1.71}, "broken_bonds_angstrom": {"N73–Ga86": 2.85}}, {"eV_higher": 1.58, "net_spin_moment_mu_B": 0, "new_bonds_angstrom": {"Ga86–H268": 1.69, "Ga113–Ga118": 2.7, "Ga115–H268": 1.7, "N130–H267": 1.01}, "broken_bonds_angstrom": {"N130–Ga146": 2.97}}, {"eV_higher": 2.2, "net_spin_moment_mu_B": 0, "new_bonds_angstrom": {"Ga86–Ga115": 2.4, "N95–H268": 1.02, "Ga113–Ga118": 2.49, "N130–H267": 1.02}, "broken_bonds_angstrom": {"N95–Ga113": 3.03, "Ga115–N130": 3.03}}, {"eV_higher": 2.35, "net_spin_moment_mu_B": 0, "new_bonds_angstrom": {"N68–H268": 1.01, "Ga86–Ga115": 2.63, "Ga86–Ga118": 2.85, "N104–H267": 1.02, "Ga113–Ga118": 2.4}, "broken_bonds_angstrom": {"N68–Ga86": 2.94, "N104–Ga118": 3.1, "Ga149–O152": 3.1}}, {"eV_higher": 2.44, "net_spin_moment_mu_B": 0, "new_bonds_angstrom": {"N95–H267": 1.02, "N104–H268": 1.02, "Ga113–Ga118": 2.32, "Ga115–Ga118": 2.83}, "broken_bonds_angstrom": {"N95–Ga113": 2.81, "N104–Ga118": 2.96, "Ga149–O152": 3.11}}, {"eV_higher": 3.15, "net_spin_moment_mu_B": 0, "new_bonds_angstrom": {"N68–H267": 1.01, "Ga86–Ga113": 2.77, "Ga86–Ga115": 2.61, "Ga86–H267": 1.87, "N100–H268": 1.01, "Ga115–Ga118": 2.45}, "broken_bonds_angstrom": {"N68–Ga86": 2.7, "N100–Ga115": 3.07}}]}, "charge 0": {"HSE06": [{"eV_higher": 0.04, "net_spin_moment_mu_B": 1, "new_bonds_angstrom": {"Ga86–H267": 1.66, "Ga113–H268": 1.67, "Ga115–H267": 1.73, "Ga118–H268": 1.75}, "broken_bonds_angstrom": {"Ga149–O152": 2.99}}], "r²SCAN": [{"eV_higher": 0.04, "net_spin_moment_mu_B": 1, "new_bonds_angstrom": {"Ga86–H267": 1.66, "Ga113–H268": 1.68, "Ga115–H267": 1.73, "Ga118–H268": 1.73}, "broken_bonds_angstrom": {"Ga149–O152": 3.01}}, {"eV_higher": 0.13, "net_spin_moment_mu_B": 1, "new_bonds_angstrom": {"Ga86–H267": 1.62, "Ga113–H267": 1.87, "Ga115–H268": 1.69, "Ga118–H268": 1.64}}, {"eV_higher": 0.88, "net_spin_moment_mu_B": 1, "new_bonds_angstrom": {"Ga86–Ga115": 2.39, "Ga113–H268": 1.6, "Ga115–Ga118": 2.7, "Ga115–H268": 1.78, "N130–H267": 1.02}, "broken_bonds_angstrom": {"Ga115–N130": 2.94, "Ga136–O153": 2.79}}, {"eV_higher": 1.15, "net_spin_moment_mu_B": 1, "new_bonds_angstrom": {"N73–H268": 1.02, "Ga86–Ga115": 2.46, "Ga86–H268": 1.93, "Ga113–H267": 1.65, "Ga118–H267": 1.73}, "broken_bonds_angstrom": {"N73–Ga86": 2.9}}]}, "charge −1": {"HSE06": [{"eV_higher": 0.14, "net_spin_moment_mu_B": 0, "new_bonds_angstrom": {"Ga86–H268": 1.58, "Ga113–Ga118": 2.64, "Ga115–H267": 1.63, "Ga118–H267": 1.67}, "broken_bonds_angstrom": {"Ga136–O153": 2.93, "Ga149–O152": 3.26}}], "r²SCAN": [{"eV_higher": 0.12, "net_spin_moment_mu_B": 0, "new_bonds_angstrom": {"Ga86–H268": 1.58, "Ga113–Ga118": 2.71, "Ga113–H267": 1.82, "Ga115–H267": 1.59, "Ga118–H268": 1.84}, "broken_bonds_angstrom": {"Ga136–O153": 2.88, "Ga149–O152": 3.23}}, {"eV_higher": 0.21, "net_spin_moment_mu_B": 0, "new_bonds_angstrom": {"Ga86–Ga118": 2.58, "Ga113–H267": 1.58, "Ga115–H267": 1.85, "Ga115–H268": 1.64, "Ga118–H268": 1.67}, "broken_bonds_angstrom": {"Ga136–O153": 2.9, "Ga149–O152": 3.26}}, {"eV_higher": 0.29, "net_spin_moment_mu_B": 2, "new_bonds_angstrom": {"Ga86–H268": 1.65, "Ga113–H267": 1.7, "Ga115–H268": 1.72, "Ga118–H267": 1.69}}]}}, "charges_tried_and_not_held_with_the_passivant": {"HSE06": {"−2": "the charge or a change of bonds went elsewhere in the stack"}, "r²SCAN": {"−2": "the charge or a change of bonds went elsewhere in the stack"}}, "run_times": ["r²SCAN relaxation in our DFT code, 48 runs (265 to 267 atoms): 59 to 1,302 s each on 16 vCPUs (AMD EPYC, Intel Xeon).", "search of the defect's forms with the learned potential PET-MAD, 6 runs (265 to 267 atoms): 198 to 942 s each on 16 vCPUs (AMD EPYC).", "r²SCAN single point with a search for lower states in our DFT code, 9 runs (265 to 267 atoms): 203 to 717 s each on 16 vCPUs (AMD EPYC, Intel Xeon).", "r²SCAN rough single points on the proposed forms in our DFT code, 16 runs (265 to 267 atoms): 94 to 272 s each on 16 vCPUs (AMD EPYC, AMD EPYC 9755, Intel Xeon).", "relaxations with a learned potential, and not DFT, 27 runs (265 to 267 atoms): 4 to 22 s each on one shared H100.", "HSE06 relaxation in our DFT code, 3 runs (265 to 266 atoms): 371 to 551 s each on 16 vCPUs (AMD EPYC, Intel Xeon).", "HSE06 single point with a search for lower states in our DFT code, 8 runs (265 to 267 atoms): 36 to 44 s each on one H200.", "HSE06 relaxation in our DFT code, 7 runs (265 to 267 atoms): 15 to 52 s each on one H200.", "HSE06 relaxation in our DFT code (265 atoms): 352 s on 32 vCPUs (AMD EPYC).", "r²SCAN relaxation in our DFT code, 50 runs (266 to 267 atoms): 11 to 56 s each on one H100.", "r²SCAN single point with a search for lower states in our DFT code, 6 runs (267 atoms): 14 to 33 s each on one H100.", "HSE06 relaxation in our DFT code, 11 runs (267 atoms): 17 to 66 s each on one H100.", "HSE06 single point with a search for lower states in our DFT code, 6 runs (267 atoms): 40 to 72 s each on one H100.", "HISS single point with a search for lower states in our DFT code, 6 runs (265 to 266 atoms): 50 to 93 s each on one H200.", "TASK single point with a search for lower states in our DFT code, 6 runs (265 to 266 atoms): 142 to 681 s each on 16 vCPUs (AMD EPYC, Intel Xeon).", "HISS single point with a search for lower states in our DFT code, 5 runs (267 atoms): 55 to 105 s each on one H100.", "TASK single point with a search for lower states in our DFT code, 5 runs (267 atoms): 13 to 18 s each on one H100.", "r²SCAN displacements of hydrogen in our DFT code (267 atoms): 751 s on 16 vCPUs (AMD EPYC 9755)."]}